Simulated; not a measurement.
{"formula": "La2IrSn", "space_group": "Cmcm", "property": "relaxed structure and formation energy", "method": {"name": "r²SCAN", "program": "our DFT code", "known_error": "On alloys and other crystals with few anions or none in our tests, it missed measured formation enthalpies by 0.05 eV per atom and volumes by 1.5% on average. Its competing phases and elements may have used any of our builds. Put on one zero, their energies agreed within 0.13 meV per atom in nine of ten, but about one magnetic run in fifty ended in another state."}, "notes": ["A learned potential took the relaxation's first steps, and DFT finished it. No distortion of lower symmetry was looked for, except any that an order of spins or orbitals brings, so the crystal may be unstable against one.", "The values with spin–orbit coupling rest on a further run, with no atom moved. All the others leave it out. In our tests on six compounds, our DFT code and VASP differed by 0.01 eV per atom on average in the coupling's effect on the formation energy.", "The hull is built from a list of measured and predicted phases of these elements, in the same method. Most of those were relaxed by a learned potential and then loosely by DFT, which in a few left the potential's cell as it was.", "In our tests the cohesive energies of 22 transition metals missed by 0.4 eV per atom on average, and a compound carries its elements' errors in proportion.", "The states at the Fermi level are averaged over about 0.1 eV.", "The formation energy is relative to double hcp La, fcc Ir and grey Sn.", "Our list of phases has no other structure of this formula, so none was compared.", "r²SCAN puts grey tin, the reference for Sn, about 0.1 eV per atom too far below white tin, the metal (against the real difference in Mehl et al., arXiv:2010.07168). So a metal's formation energy can be about 0.1 eV too high for each Sn atom, as our fit to measured intermetallics also finds, with a wide scatter. That changes its energy above the hull only where elemental Sn is a competing phase."], "structure": {"cell": {"a": 4.137, "b": 15.094, "c": 7.392}, "sites": [["La", "8f", 0, 0.1408, 0.0002], ["Ir", "4c", 0, 0.3129, 0.25], ["Sn", "4c", 0, 0.4998, 0.25]], "relaxed_in": "r²SCAN", "before_relaxation": {"source": "a calculated one from the Alexandria database", "space_group": "Cmcm", "cell": {"a": 4.144, "b": 15.109, "c": 7.381}, "sites": [["La", "8f", 0, 0.1411, 0.0018], ["Ir", "4c", 0, 0.3102, 0.25], ["Sn", "4c", 0, 0.4991, 0.25]]}}, "values": {"formation_energy_eV_per_atom": -0.822, "energy_above_hull_meV_per_atom": 59, "cohesive_energy_eV_per_atom": 5.38, "band_gap_eV": 0.0, "states_at_fermi_level_per_eV_per_atom": 0.5, "unenhanced_sommerfeld_coefficient_mJ_per_K2_per_mol_of_atoms": 1.18, "density_g_per_cm3": 8.47, "volume_Å3_per_atom": 28.85, "magnetic_order": "none", "formation_energy_with_spin_orbit_eV_per_atom": -0.804, "band_gap_with_spin_orbit_eV": 0.0, "states_at_fermi_level_with_spin_orbit_per_eV_per_atom": 0.5, "dimensions_of_bonding": 3, "is_polar": false, "nearest_neighbours_Å": {"Ir–Sn": 2.82, "La–Ir": 2.86}, "neighbours": {"La": "3 Ir (2 at 2.86 and 1 at 3.19 Å), 4 Sn (2 at 3.49 and 2 at 3.50 Å) and 4 La (1 at 3.69, 1 at 3.70 and 2 at 3.89 Å)", "Ir": "1 Sn at 2.82 Å and 6 La (4 at 2.86 and 2 at 3.19 Å)", "Sn": "1 Ir at 2.82 Å and 8 La (4 at 3.49 and 4 at 3.50 Å)"}, "shortest_distances_of_other_pairs_Å": {"Sn–Sn": 3.7}, "lowest_mixture_of_other_formulas": [{"formula": "La3IrSn2", "space_group": "Pnma", "share_of_atoms": 0.75, "formation_energy_eV_per_atom": -0.909, "structure_is_from": "Alexandria"}, {"formula": "LaIr", "space_group": "P6_3/mmc", "share_of_atoms": 0.25, "formation_energy_eV_per_atom": -0.8, "structure_is_from": "Alexandria"}], "energy_above_that_mixture_meV_per_atom": 59}, "notes_on_the_results": {"notes": ["The relaxed crystal is itself among the listed phases, one from Alexandria.", "No lower state came from starting with parallel spins."]}, "run_times": {"relaxation_and_ground_state": ["The learned potential PET-MAD, first guess at the structure, which DFT may not use (8 atoms): 12 s on 4 vCPUs (AMD EPYC).", "Our DFT code, r²SCAN single point, 5 runs (8 atoms): from 14 s (160 k-points, light settings) to 28 s (384 k-points) on 4 vCPUs (AMD EPYC), summing to 1.7 min.", "Our DFT code, r²SCAN relaxation (8 atoms, 160 k-points, 5 steps): 11 s on 16 vCPUs (AMD EPYC).", "Our DFT code, r²SCAN single point with band energies (8 atoms, 192 k-points, bands at 229 k-points): 17 s on 16 vCPUs (AMD EPYC).", "Our DFT code, r²SCAN single point with density of states (8 atoms, 80 k-points, 640-point k-mesh for the density of states): 23 s on 4 vCPUs (AMD EPYC).", "Our DFT code, r²SCAN+SOC single point with density of states (8 atoms, 80 k-points, 640-point k-mesh for the density of states): 33 s on 16 vCPUs (AMD EPYC).", "Together these used 26 vCPU-minutes."]}}